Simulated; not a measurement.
{"formula": "Ba5Al5Pb", "space_group": "P-6m2", "property": "optical response and colour of a metal", "method": {"name": "r²SCAN", "program": "dft", "known_error": "In our tests on 21 metals, its reflectance near 633 nm missed the measured one by 4 percentage points in the median, but by 19 to 28 in copper, TiN and AuAl₂, and in an earlier test by 38 in VN."}, "notes": ["The spectrum is that of independent particles, without local fields or spin–orbit coupling. The free electrons' damping isn't calculated, but taken as 0.1 eV. The transitions between bands are smeared by 0.1 eV, and their lifetimes, which would smooth peaks and dips, are left out.", "A reflectance is a flat surface's at normal incidence, and the colour is that of its mirror reflection in daylight. They and ε are means over polarisations. The film is free-standing and has that mean ε, and the sunlight is AM1.5G. The sphere is far smaller than the wavelength, and a value for a range is a mean over photon energy. The dip is the lowest clear local minimum from 390 to 750 nm, and its place is only rough.", "The lowest plasmon is taken as the first energy at which ε₁ rises through zero with an ε₂ under 2, or under 5 if that zero is sharp. The strongest peak of energy loss can lie far higher. Over 8 eV ε₁ often grazes zero, so the plasmon can be many eV wide, and another zero could have counted. Its energy hasn't been tested against measurement."], "values": {"unscreened_plasma_energy_of_free_electrons_eV": 2.26, "least_unscreened_plasma_energy_over_polarisations_eV": 2.08, "polarisation_of_plasmon_and_onset": "across c", "lowest_plasmon_eV": 9.61, "interband_onset_eV": null, "reflectance_percent": {"450 nm": 49, "550 nm": 49, "633 nm": 52, "650 nm": 52}, "permittivity_at_633_nm": {"ε1": 1.8, "ε2": 20}, "dip_in_reflectance": {"wavelength_nm": 480, "reflectance_percent": 47}, "interband_ε2": {"0.5 eV": 16, "0.75 eV": 18, "1 eV": 29, "1.25 eV": 26, "1.5 eV": 19, "2 eV": 19, "3 eV": 15, "5 eV": 4.0}, "colour_CIELAB": {"L*": 76, "a*": 3, "b*": 1, "C*": 3}, "sunlight_absorbed_by_an_opaque_piece_percent": 49, "daylight_through_a_10_nm_film_percent": 27, "width_of_hyperbolic_range_eV": 0.0, "absorption_of_a_small_sphere_in_water_um2_per_um3": {"400 to 700 nm": 15, "700 to 1350 nm": 4.9}, "mean_interband_ε2_from_800_to_2500_nm": 22}, "structure": {"cell": {"a": 6.076, "c": 11.281}, "sites": [["Ba", "1a", 0, 0, 0], ["Ba", "2h", "1/3", "2/3", 0.3286], ["Ba", "2i", "2/3", "1/3", 0.2025], ["Al", "2g", 0, 0, 0.3258], ["Al", "3k", 0.8221, 0.1779, 0.5], ["Pb", "1c", "1/3", "2/3", 0]], "relaxed_in": "r²SCAN", "starting_structure": "a calculated one from the Materials Project"}, "ground_state": {"method": "r²SCAN", "program": "dft", "energy_above_hull_meV_per_atom": 0, "magnetic_order": "none"}, "notes_on_the_results": {"notes": ["The free electrons' plasma energy is 2.26 eV (2.3 across c and 2.1 along c). The plasmon is given for light polarised across c, where the crystal conducts best. That polarisation's ε₁ first rises through zero at 0.38 eV, but with an ε₂ of 27 that is too damped to count as a plasmon. The lowest zero that is sharp, or has little loss, is the plasmon at 9.61 eV.", "Up to 8 eV, the mean ε₂ of the transitions between bands has a local peak of 30 at 1.1 eV. For light polarised across c, the ε₂ of the transitions between bands is already over 1 at 0.3 eV, the lowest energy that is looked at, so no onset is given. A clear window, in which it stays under 1 just above the plasmon, is looked for only where the plasmon lies under 5 eV.", "At 633 nm, depending on the polarisation, it reflects 55% across c and 45% along c, a contrast of 9 points by the unrounded values.", "The absorption of a small sphere of it in water has no strong, clear peak between 0.5 and 5 eV, but rises to 130 μm² per μm³ by 5 eV. The sphere's plasmon needs ε₁ near −3.5 and a small ε₂.", "From 1.99 eV to 2.45 eV, ε₁ is negative for one polarisation and positive for another. But to count as hyperbolic it has to be larger in size than ε₂ in both, and no such range is 0.05 eV wide. Within that stretch it comes nearest at 2.12 eV, where ε is −1.2 + 18i across c and 3.2 + 17i along c."]}, "run_times": {"this_property": ["r²SCAN single point with independent-particle optics (11 atoms, 196 k-points, 122 empty bands): 34 min on 4 vCPUs (AMD EPYC)."]}}